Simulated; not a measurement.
{"material": "amorphous SiO₂/largely crystalline HfO₂ with an oxide layer of 50% Ge and 50% Li, at 3.6×10¹⁴ cations/cm²", "family": "thinner and thicker dipole layers between amorphous silica and largely crystalline hafnia", "design": {"dopant": "Li", "codopant": "Ge", "share": 50, "cations": 4}, "added_cations_1e14_per_cm2": {"Ge": 1.81, "Li": 1.81}, "method": "Learned potentials made this structure. NEP89 quenched the two films, and PET-MAD relaxed them, and then, with every mass set to 25 u, melted the middle of the stack at 5000 K, held it at 3200 K for 4.5 ps, cooled it to 1400 K in 9 ps and then to 100 K, and relaxed it. r²SCAN at 500 eV (PAW, Γ point, dipole correction) then relaxed it for up to 12 steps, towards 0.12 eV/Å. Atoms tagged 0 stayed where the potentials put them, and those tagged 2 moved as one body. The undoped stacks' and crystalline oxides' values were calculated beforehand in the DFT code, with the same PAW files. A threshold shift is the vacuum step of a blank, which is the same stack with a layer of HfO₂, less this stack's. The blank's layer has as many cations as this one. What HSE06 adds to the blank is taken from a blank with eight. No cell was tested for whether bonds still join the silica to the hafnia.", "check_against_measurements": "At this dose the method failed its check. With La, Al and Y, mean shifts from the blank were 0.165 V off, where predicting no shift gives 0.166, though the three came out in the measured order. From the stack with no layer, which wasn't the check's zero, they were 0.05 V off. The measured values were interpolated or scaled from other doses, and the other elements and quantities are unchecked at this one. No measured shift was compared for Ge. No measured shift was compared for Li.", "limits": "There is no silicon channel, gate metal or fixed charge, and the layer was put at the interface by hand. The potentials have no explicit long-range electrostatics. PET-MAD's energies favour large dipoles more than r²SCAN's do, so it probably exaggerates differences between layers. The slab's free faces can set its gap. The melt's height is fixed by an assumed volume for each oxide, which the added thickness mostly repeats.", "note": "This is one small glass. Its step scatters from glass to glass by 0.6 to 1.2 V, depending on the layer, so only the mean of many is a prediction. A state's shares are as the DFT code divides it among the atoms, and another division would give other shares.", "zero_of_the_shifts": "The blank only adds HfO₂ to HfO₂, which should shift nothing, yet its vacuum step lies 0.21 ± 0.05 V from that of the stack with no layer, for an unknown cause. So the zero of these shifts is unsure by about that much, and those from the blank were mostly more negative than the measured ones.", "threshold_shift_of_all_cells_V": {"mean": -0.476, "standard_error": 0.076, "cells": 126, "mean_from_the_stack_with_no_layer": -0.257}, "r2SCAN": {"vacuum_step_hafnia_less_silica_eV": -0.889, "slab_gap_eV": 3.808, "highest_filled_state_shares": {"O": 0.93, "Si": 0.05, "Hf": 0.0, "Li": 0.02, "Ge": 0.0}, "lowest_empty_state_shares": {"O": 0.39, "Si": 0.0, "Hf": 0.6, "Li": 0.0, "Ge": 0.0}, "threshold_shift_V": -0.502, "largest_force_left_eV_per_angstrom": 0.081, "dopants": {"Ge": {"effective_coordination_number": 4.14, "oxygen_bond_angstrom": 1.771, "share_of_its_oxygens_on_Si": 0.33, "share_of_its_oxygens_on_Hf": 0.78}, "Li": {"effective_coordination_number": 2.4, "oxygen_bond_angstrom": 1.869, "share_of_its_oxygens_on_Si": 0.6, "share_of_its_oxygens_on_Hf": 0.8}}, "Si_O_Si_bridges": 43, "oxygens_on_one_Si": 10, "O_O_bonds": 0}, "structure_from_the_learned_potentials": {"cell_angstrom": [10.5, 10.5, 28.0], "elements": "O O O O O O O O O O Si O O Si O Si O Si Si Si O O Si O Si Si O O O O O O O O O Si Si Si Si O O O O Si Si Si Si O O O O O O Si O Si Si Si O Si Si O O O Si O O O O O O O O O Hf O O Hf O O O O Hf Hf O Hf Hf O O O O O O O Hf Hf Hf O O O Hf O O O O Hf O O O O O Hf Hf O O O O Hf O O O Hf Hf O O Hf Hf O O O Hf O Hf O O Hf Hf O Hf O Hf O O O Li Ge O O O O O Ge Li", "tags": "111111010110011001101100110001111110100000001100101011010100010101000000212212122222111121121111122112211112221212222211212122112222211111212211111111111", "positions_angstrom": [[4.043, 5.601, 10.474], [4.76, 5.826, 12.986], [9.598, 10.052, 11.286], [1.308, 0.421, 10.24], [10.38, 4.866, 11.278], [8.247, 1.851, 15.669], [4.453, 9.65, 7.115], [8.49, 0.037, 13.623], [8.537, 1.467, 6.667], [8.592, 6.731, 11.247], [4.059, 4.766, 11.847], [7.376, 3.233, 5.354], [0.946, 4.693, 7.356], [1.728, 4.224, 15.208], [5.583, 0.661, 11.115], [6.876, 3.673, 9.277], [5.668, 2.308, 6.879], [4.598, 1.738, 11.901], [1.697, 1.948, 10.56], [7.638, 4.477, 6.395], [7.736, 4.492, 10.372], [7.016, 2.09, 9.633], [7.037, 1.801, 6.139], [3.736, 7.984, 9.174], [8.02, 0.292, 15.124], [10.376, 10.268, 9.882], [4.227, 7.091, 6.768], [0.634, 2.072, 6.947], [2.06, 8.692, 7.249], [6.364, 0.035, 18.973], [2.491, 4.524, 12.141], [4.935, 3.384, 11.884], [9.477, 8.148, 13.188], [0.832, 2.547, 11.82], [8.783, 5.651, 13.778], [10.15, 5.696, 7.379], [8.464, 6.886, 12.892], [1.544, 3.213, 7.685], [5.978, 0.838, 9.526], [6.539, 0.26, 5.762], [0.088, 8.867, 9.081], [5.784, 6.479, 8.744], [7.687, 3.846, 7.893], [4.573, 2.698, 8.004], [5.429, 7.441, 12.78], [4.742, 6.936, 9.892], [0.469, 8.68, 7.499], [9.09, 5.178, 6.254], [5.386, 7.659, 11.169], [5.279, 3.87, 8.919], [6.182, 3.091, 17.749], [10.352, 9.984, 6.723], [3.157, 1.791, 11.183], [9.648, 9.693, 12.868], [9.738, 0.863, 8.854], [0.903, 4.118, 12.286], [5.798, 6.813, 7.137], [9.086, 5.445, 10.425], [4.536, 1.378, 8.96], [9.944, 0.983, 7.253], [3.575, 8.362, 7.585], [6.959, 7.481, 13.204], [6.461, 5.6, 6.308], [0.502, 10.177, 13.642], [6.073, 9.755, 6.978], [4.413, 1.208, 13.402], [9.519, 5.755, 8.872], [6.605, 8.215, 6.826], [3.15, 3.108, 7.344], [6.627, 10.364, 8.394], [1.504, 2.949, 9.272], [10.481, 7.232, 6.982], [4.585, 1.358, 20.829], [4.589, 8.622, 13.475], [1.083, 8.079, 22.219], [1.08, 9.333, 20.636], [4.551, 1.197, 16.442], [6.332, 5.494, 21.118], [2.366, 2.769, 15.421], [1.085, 6.607, 20.831], [6.331, 4.119, 22.589], [8.079, 9.335, 20.636], [9.832, 5.496, 21.118], [4.584, 2.827, 22.22], [5.581, 3.736, 14.771], [1.173, 4.105, 18.455], [4.549, 10.1, 14.78], [9.916, 5.021, 18.956], [8.082, 6.61, 20.828], [7.782, 5.567, 16.92], [3.095, 2.722, 18.294], [1.086, 4.081, 20.639], [9.569, 8.046, 18.46], [3.829, 9.119, 16.441], [7.881, 9.15, 18.455], [0.75, 8.959, 18.551], [4.519, 4.056, 18.57], [2.834, 1.68, 22.646], [2.832, 4.12, 22.597], [4.514, 5.162, 16.893], [2.604, 1.218, 17.04], [9.828, 1.681, 22.646], [2.834, 6.931, 22.646], [8.684, 10.031, 16.394], [6.417, 0.336, 15.054], [8.029, 4.355, 18.495], [2.597, 0.258, 14.959], [6.332, 9.371, 22.594], [8.083, 1.362, 20.82], [4.583, 6.609, 20.827], [2.899, 10.394, 18.719], [9.83, 0.245, 21.119], [3.09, 7.164, 16.487], [6.331, 6.928, 22.645], [9.832, 6.93, 22.644], [4.588, 9.334, 20.634], [4.58, 4.082, 20.638], [2.832, 0.245, 21.118], [1.787, 7.924, 15.054], [0.827, 2.223, 17.6], [1.082, 1.357, 20.836], [4.81, 9.293, 18.4], [4.584, 8.079, 22.218], [6.239, 5.27, 19.039], [2.833, 9.372, 22.587], [8.082, 2.829, 22.215], [6.146, 2.3, 15.984], [6.577, 7.822, 19.109], [8.082, 4.087, 20.633], [6.337, 1.678, 22.643], [8.082, 8.079, 22.22], [9.831, 4.122, 22.59], [6.335, 0.242, 21.118], [8.703, 2.568, 18.241], [2.929, 5.373, 14.94], [6.155, 6.739, 17.381], [9.646, 1.232, 17.314], [1.704, 7.489, 17.792], [1.082, 2.83, 22.223], [2.782, 5.17, 19.014], [2.833, 5.492, 21.123], [9.827, 9.372, 22.591], [6.426, 8.74, 16.952], [9.742, 0.075, 18.934], [2.494, 1.721, 13.814], [1.324, 9.552, 15.062], [4.31, 7.372, 18.136], [5.227, 6.85, 15.386], [0.722, 4.211, 13.902], [0.866, 10.198, 16.725], [0.982, 4.788, 16.533], [4.732, 5.215, 15.015], [9.121, 5.503, 15.502]]}, "structure_after_r2SCAN": {"cell_angstrom": [10.5, 10.5, 28.0], "elements": "O O O O O O O O O O Si O O Si O Si O Si Si Si O O Si O Si Si O O O O O O O O O Si Si Si Si O O O O Si Si Si Si O O O O O O Si O Si Si Si O Si Si O O O Si O O O O O O O O O Hf O O Hf O O O O Hf Hf O Hf Hf O O O O O O O Hf Hf Hf O O O Hf O O O O Hf O O O O O Hf Hf O O O O Hf O O O Hf Hf O O Hf Hf O O O Hf O Hf O O Hf Hf O Hf O Hf O O O Li Ge O O O O O Ge Li", "tags": "111111010110011001101100110001111110100000001100101011010100010101000000212212122222111121121111122112211112221212222211212122112222211111212211111111111", "positions_angstrom": [[3.96, 5.603, 10.399], [4.651, 5.85, 12.897], [9.451, 10.039, 11.195], [1.265, 0.394, 10.277], [10.333, 4.895, 11.214], [8.005, 1.909, 15.437], [4.453, 9.65, 7.115], [8.189, 0.018, 13.438], [8.537, 1.467, 6.667], [8.511, 6.775, 11.197], [3.985, 4.765, 11.767], [7.376, 3.233, 5.354], [0.946, 4.693, 7.356], [1.57, 4.326, 15.072], [5.562, 0.675, 11.111], [6.876, 3.673, 9.277], [5.668, 2.308, 6.879], [4.557, 1.759, 11.863], [1.652, 1.931, 10.55], [7.638, 4.477, 6.395], [7.702, 4.512, 10.369], [7.018, 2.089, 9.625], [7.037, 1.801, 6.139], [3.736, 7.984, 9.174], [7.768, 0.338, 14.942], [10.341, 10.257, 9.875], [4.227, 7.091, 6.768], [0.634, 2.072, 6.947], [2.06, 8.692, 7.249], [6.073, 0.153, 18.779], [2.428, 4.484, 12.075], [4.889, 3.404, 11.789], [9.356, 8.181, 13.144], [0.756, 2.541, 11.772], [8.669, 5.667, 13.702], [10.15, 5.696, 7.379], [8.352, 6.915, 12.844], [1.544, 3.213, 7.685], [5.978, 0.838, 9.526], [6.539, 0.26, 5.762], [0.088, 8.867, 9.081], [5.784, 6.479, 8.744], [7.687, 3.846, 7.893], [4.573, 2.698, 8.004], [5.33, 7.469, 12.75], [4.723, 6.922, 9.874], [0.469, 8.68, 7.499], [9.09, 5.178, 6.254], [5.381, 7.634, 11.136], [5.279, 3.87, 8.919], [5.901, 3.187, 17.542], [10.352, 9.984, 6.723], [3.114, 1.782, 11.154], [9.434, 9.724, 12.78], [9.738, 0.863, 8.854], [0.828, 4.118, 12.205], [5.798, 6.813, 7.137], [9.034, 5.48, 10.407], [4.536, 1.378, 8.96], [9.944, 0.983, 7.253], [3.575, 8.362, 7.585], [6.857, 7.516, 13.191], [6.461, 5.6, 6.308], [0.222, 10.315, 13.569], [6.073, 9.755, 6.978], [4.33, 1.289, 13.373], [9.519, 5.755, 8.872], [6.605, 8.215, 6.826], [3.15, 3.108, 7.344], [6.627, 10.364, 8.394], [1.504, 2.949, 9.272], [10.481, 7.232, 6.982], [4.294, 1.471, 20.63], [4.436, 8.666, 13.337], [0.792, 8.192, 22.02], [0.79, 9.446, 20.437], [4.321, 1.215, 16.346], [6.041, 5.607, 20.92], [2.255, 2.895, 15.304], [0.794, 6.72, 20.632], [6.04, 4.232, 22.39], [7.788, 9.448, 20.437], [9.542, 5.609, 20.92], [4.294, 2.94, 22.022], [5.323, 3.798, 14.645], [0.901, 4.198, 18.278], [4.335, 10.097, 14.695], [9.635, 5.115, 18.757], [7.791, 6.723, 20.63], [7.522, 5.684, 16.756], [2.808, 2.802, 18.164], [0.795, 4.194, 20.44], [9.273, 8.165, 18.283], [3.51, 9.163, 16.297], [7.598, 9.276, 18.262], [0.451, 9.08, 18.368], [4.243, 4.134, 18.385], [2.544, 1.793, 22.448], [2.541, 4.234, 22.398], [4.215, 5.254, 16.721], [2.358, 1.315, 16.882], [9.537, 1.794, 22.447], [2.544, 7.044, 22.448], [8.446, 10.099, 16.216], [6.178, 0.361, 14.941], [7.748, 4.452, 18.305], [2.401, 0.337, 14.771], [6.041, 9.484, 22.395], [7.792, 1.476, 20.621], [4.292, 6.722, 20.628], [2.608, 10.493, 18.56], [9.539, 0.358, 20.921], [2.768, 7.198, 16.363], [6.04, 7.041, 22.447], [9.542, 7.044, 22.446], [4.298, 9.447, 20.435], [4.289, 4.195, 20.439], [2.541, 0.358, 20.92], [1.53, 8.006, 14.897], [0.558, 2.357, 17.334], [0.791, 1.47, 20.637], [4.523, 9.385, 18.229], [4.293, 8.192, 22.02], [5.95, 5.372, 18.843], [2.542, 9.485, 22.389], [7.792, 2.942, 22.016], [5.888, 2.333, 15.806], [6.289, 7.946, 18.924], [7.792, 4.2, 20.434], [6.046, 1.791, 22.444], [7.791, 8.192, 22.021], [9.54, 4.235, 22.391], [6.044, 0.355, 20.919], [8.433, 2.682, 17.981], [2.717, 5.49, 14.728], [5.885, 6.845, 17.214], [9.393, 1.34, 17.086], [1.407, 7.599, 17.654], [0.792, 2.944, 22.024], [2.508, 5.272, 18.811], [2.543, 5.606, 20.924], [9.537, 9.485, 22.392], [6.135, 8.849, 16.758], [9.458, 0.212, 18.732], [2.438, 1.849, 13.702], [1.113, 9.648, 14.915], [4.036, 7.454, 17.957], [5.01, 6.933, 15.222], [0.561, 4.238, 13.791], [0.628, 10.309, 16.553], [0.835, 4.95, 16.374], [4.505, 5.295, 14.875], [8.926, 5.669, 15.451]]}, "run_times": ["melt and quench of 2 cells with the learned potential PET-MAD, 64 runs (153 atoms): 1,897 to 5,195 s each on 4 vCPUs (AMD EPYC, Intel Xeon).", "r²SCAN relaxation, 127 runs (153 atoms): 91 to 842 s each on 16 vCPUs (AMD EPYC, Intel Xeon).", "HSE06 single point, 4 runs (153 atoms): 380 to 517 s each on 16 vCPUs (AMD EPYC)."]}